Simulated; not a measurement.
{"formula": "FePS3", "space_group": "C2/m", "property": "relaxed structure and ground state", "method": {"name": "MS2", "program": "VASP 6.6.1", "in_general": "The crystal is relaxed with density functional theory in VASP, a plane-wave PAW code, using MS2, a meta-GGA functional, with spin. DFT starts from a learned potential's guess (PET-MAD or PET-OMat) where that lies near the starting structure, and from the starting structure too where the guess goes far. A few collinear magnetic orders are tried wherever a moment survives, and the relaxation keeps the starting symmetry unless such an order lowers it. All this is at 0 K, for perfectly ordered crystals, without zero-point energy, spin–orbit coupling, a Hubbard U or long-range dispersion forces. VASP gives the energies, forces and stresses, and our own optimiser moves the atoms and the cell, with the stress corrected for the finite cutoff. In our tests, runs on one structure settled in states up to 0.17 eV per atom apart, and volumes were up to 8% too small."}, "caution": "Some of these results are doubtful; see the notes after them.", "values": {"volume_Å3_per_atom": 18.69, "density_g_per_cm3": 3.25, "formation_energy_eV_per_atom": -0.428, "band_gap_eV": 1.53, "least_direct_gap_eV": 1.57, "magnetic_order": "none"}, "structure": {"cell": {"a": 5.718, "b": 9.894, "c": 6.914, "beta": 107.08}, "sites": [["Fe", "4g", 0, 0.1666, 0], ["P", "4i", 0.4425, 0, 0.8404], ["S", "4i", 0.2246, 0, 0.2197], ["S", "8j", 0.2552, 0.3228, 0.219]], "relaxed_in": "MS2", "starting_structure": "a measured one from the Crystallography Open Database", "before_relaxation": {"space_group": "C2/m", "cell": {"a": 5.934, "b": 10.28, "c": 6.772, "beta": 107.2}, "sites": [["Fe", "4g", 0, 0.1672, 0], ["P", "4i", 0.4429, 0, 0.8292], ["S", "4i", 0.2508, 0, 0.2474], ["S", "8j", 0.2481, 0.3341, 0.2479]]}}, "measured": ["Measured at an unlisted temperature: a = 5.934 Å, b = 10.280 Å, c = 6.772 Å and β = 107.20° (Klingen et al., Zeitschrift für anorganische und allgemeine Chemie 401, 97, 1973; COD 1527654). The relaxed volume is 5.2% smaller. In the measured cell, the relaxed fractional coordinates put every atom within 0.25 Å of its measured place. One Fe atom's 6 nearest S in the measured crystal lie at a mean of 2.55 Å, and in the relaxed one the same atoms lie at a mean of 2.35 Å. Either the calculation or the measurement may be at fault, since published coordinates are often much less sure than the cell."], "notes_on_the_results": {"notes": ["Relaxed FePS₃: space group C2/m, 10 atoms in the primitive cell, 18.69 Å³ per atom, 3.25 g/cm³", "Neighbours: Fe has 6 S at 2.35 Å [FeS₆ octahedron, angles 86 to 98°]. P has 3 S at 2.06 Å and 1 P at 2.11 Å. S1 has 1 P at 2.06 Å and 2 Fe at 2.35 Å. S2 has 1 P at 2.06 Å and 2 Fe at 2.35 Å. The shortest Fe–Fe distance is 3.30 Å.", "The strongest bonds, judged by their lengths, form layers, and the shortest contact between those is S–S at 4.07 Å.", "DFT ends in this structure from the starting structure. From a learned potential's guess it ends in another form, which isn't clearly lower.", "Formation energy: −0.428 eV per atom, from ferromagnetic bcc Fe (space group Im-3m), black P (space group Cmce; measured enthalpies usually start from red P or else from white P, which lies higher) and orthorhombic S₈ (space group Fddd).", "Magnetism: no moments.", "This is the lowest state found from 22 collinear starts. On one structure close to the final one, rougher runs with fewer k-points give the states these energies in meV per Fe, by the share of Fe–Fe pairs that are opposed: 2/3 at 3.30 Å and all at 6.86 Å (1.8 μB on Fe), −3.0; 2/3 at 3.30 Å and none at 6.86 Å (1.8 μB on Fe), −1.1; parallel (1.8 μB on Fe), 0; none at 3.30 Å and all at 6.86 Å (1.8 μB on Fe), +0.7; all at 3.30 Å and none at 6.86 Å (1.6 μB on Fe), +124. With each relaxed and with the full k-points, this state lies 416 meV per Fe below parallel spins. The list leaves out further states, from +40 up.", "Band gap (MS2): 1.53 eV, indirect, from a point near k = (0, 0.62, 0.5) to a point near k = (0.48, 0, −0.53). The least direct gap is 1.57 eV, at a point near k = (0.43, 0.05, −0.56). Here k is in the reciprocal axes of the conventional cell."]}, "run_times": {"this_calculation": ["VASP, MS2 single point, 12 runs (10 atoms, light settings): from 3.6 min (48 k-points) to 8.7 min (4×4×4 k-mesh, spin-polarised) on 4 vCPUs, summing to 77 min.", "VASP, MS2 single point, 44 runs (spin-polarised): from 4.2 min (10 atoms, 160 k-points, light settings) to 4.0 h (20 atoms, 96 k-points, light settings) on 16 vCPUs, summing to 24 h.", "The learned potential PET-OMat, finite-difference Hessian to precondition DFT's relaxation, 24 runs: from 7 s (10 atoms) to 17 s (20 atoms) on 4 vCPUs, summing to 4.4 min.", "VASP, MS2 relaxation, 19 runs: from 4.4 min (10 atoms, 24 k-points, 3 steps) to 1.9 h (10 atoms, 108 k-points, spin-polarised, 15 steps) on 16 vCPUs, summing to 9.6 h.", "VASP, MS2 relaxation, 3 runs (20 atoms, spin-polarised): from 41 min (60 k-points, 3 steps) to 5.3 h (32 k-points, 25 steps) on 32 vCPUs, summing to 7.8 h.", "VASP, MS2 relaxation, unconverged (10 atoms, 48 k-points, 26 steps): 71 min on 16 vCPUs (AMD EPYC).", "VASP, MS2 relaxation, unfinished (20 atoms, 32 k-points, spin-polarised): 6.0 h on 16 vCPUs (Intel Xeon).", "VASP, MS2 single point with band energies (10 atoms, 48 k-points, bands at 168 k-points): 5.2 min on 16 vCPUs (AMD EPYC).", "Together these used 912 vCPU-hours."]}}